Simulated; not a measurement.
{"formula": "Cs2CaCuBr5", "space_group": "Cmc2_1", "property": "effective masses", "method": {"name": "r²SCAN+rVV10 without spin–orbit coupling or phonons, as the bare bands' conductivity masses, averaged over each edge's carriers at 300 K", "program": "The DFT code and BoltzTraP2 26.3.1", "known_error": "We have no test on bands as narrow as its holes', whose masses depend strongly on the functional, and whose real carriers often hop as small polarons, while in our tests the electrons' masses of 12 semiconductors were 8% off HSE06's."}, "notes": ["A carrier's mass is the harmonic mean over directions.", "The distance to the next band is the least at one k-point, among the states within 0.1 eV of the edge.", "Values are capped at 50 mₑ. A heavier mass is only rough, and the interpolation's noise can make it far too light.", "The remaining notes are on the crystal's structure and ground state.", "r²SCAN binds monovalent Cu in halides too weakly against divalent Cu and the metal, by 0.3 to 0.5 eV for each Cu atom in our tests against measurement. So it makes the real CuCl, CuBr and CuI unstable, and halides with less Cu too stable.", "r²SCAN+rVV10 puts Cu's and Ag's filled d levels too high, so such a compound's gap is typically 1 to 2 eV too narrow, and can close."], "caution": "The crystal's structure or ground state is in some doubt; see the notes after the results.", "structure": {"cell": {"a": 4.329, "b": 19.605, "c": 14.725}, "sites": [["Cs", "4a", 0, 0.1252, 0], ["Cs", "4a", 0, 0.1274, 0.3544], ["Ca", "4a", 0, 0.1826, 0.6704], ["Cu", "4a", 0, 0.4466, 0.2735], ["Br", "4a", 0, 0.0355, 0.6903], ["Br", "4a", 0, 0.3135, 0.0393], ["Br", "4a", 0, 0.3172, 0.307], ["Br", "4a", 0, 0.3267, 0.6769], ["Br", "4a", 0, 0.4993, 0.42]], "relaxed_in": "r²SCAN+rVV10", "starting_structure": "a calculated one from the Alexandria database"}, "values": {"electron_mass_mₑ": 0.38, "electron_masses_by_direction_mₑ": {"along a": 0.29, "along c": 0.41, "along b": 0.5}, "electron_density_of_states_mass_mₑ": 0.38, "effective_density_of_conduction_states_at_300_K_per_cm3": 6e+18, "conduction_bottom_at": "Γ", "distance_to_the_next_conduction_band_eV": 0.37, "hole_mass_mₑ": 3.3, "hole_masses_by_direction_mₑ": {"along a": 1.5, "along c": 4.5, "along b": "over 50"}, "hole_density_of_states_mass_mₑ": 5.6, "effective_density_of_valence_states_at_300_K_per_cm3": 3.4e+20, "valence_top_at": "Γ", "distance_to_the_next_valence_band_eV": 0.0}, "ground_state": {"method": "r²SCAN+rVV10", "program": "dft", "energy_above_hull_meV_per_atom": 36, "magnetic_order": "none"}, "notes_on_the_results": {"notes": ["Holes, whose edge lies at Γ: 1.48 mₑ along a, 4.46 along c and 5800 along b, with a harmonic mean of 3.34. Their density-of-states mass, with all bands and valleys, is 5.65 mₑ. At the edge's own wavevector, the next band lies 0.03 eV lower. Among the states within 0.1 eV of the edge, that vertical distance falls to zero.", "The remaining notes are on the crystal's structure and ground state.", "The crystal's relaxation moved far from the starting structure."]}, "run_times": {"this_property": ["r²SCAN+rVV10 single point with band energies, 6 runs (18 atoms, 20 k-points): from 18 s (bands at 28 k-points) to 2.0 min (bands at 320 k-points) on 16 vCPUs (Intel Xeon), summing to 6.4 min.", "r²SCAN+rVV10 single point with band energies (18 atoms, 20 k-points, bands at 1 k-point): 22 s on 4 vCPUs (Intel Xeon).", "BoltzTraP2, band interpolation and Boltzmann transport (18 atoms, 8 bands, 280 irreducible k-points): 13 s on 4 vCPUs (AMD EPYC).", "Together these used 1.8 vCPU-hours."]}}